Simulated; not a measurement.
{"formula": "Na3CdIn3Br8", "space_group": "R-3m", "property": "Bader charges", "method": {"name": "r²SCAN+rVV10, with Bader's analysis of the density", "program": "our DFT code", "known_error": "In our tests on over 100 crystals, our DFT code's and VASP's mean charges of an element differed by 0.01 e in the median, and by about 0.3 e at most, in perchlorates, where our DFT code's match a calculation with all the electrons."}, "notes": ["Sites are numbered by element in the order of the structure's list, and are given only where an element's atoms differ by 0.05 e or more.", "A Bader charge is not an oxidation state: in a salt it's usually smaller, and in an alloy it also counts how the atoms share the space.", "Our own script averages the atoms' charges, and gives any maximum of the density on a bond between two like atoms of a non-metal or metalloid to those atoms.", "The remaining notes are on the crystal's structure and ground state.", "The gap of a halide in r²SCAN+rVV10 is typically 25 to 35% too narrow, by our tests."], "structure": {"cell": {"a": 8.416, "c": 23.102}, "sites": [["Na", "9d", 0.5, 0, 0.5], ["Cd", "3b", 0, 0, 0.5], ["In", "9e", 0.5, 0, 0], ["Br", "6c", 0, 0, 0.2381], ["Br", "18h", 0.1587, 0.8413, 0.5687]], "relaxed_in": "r²SCAN+rVV10", "starting_structure": "a calculated one from the Alexandria database"}, "values": {"mean_charges_e": {"Na": 0.87, "Cd": 1.09, "In": 0.73, "Br": -0.74}, "charges_of_unlike_sites_e": {"Br1": -0.79, "Br2": -0.72}, "mean_basin_volumes_Å3": {"Na": 9.6, "Cd": 17.2, "In": 31.5, "Br": 39.4}}, "ground_state": {"method": "r²SCAN+rVV10", "program": "our DFT code", "energy_above_hull_meV_per_atom": 48, "magnetic_order": "none"}, "notes_on_the_results": {"notes": ["The basins leave out 4% of the cell, where the density is under 0.001 electrons per bohr³."]}, "run_times": {"this_property": ["Our DFT code, r²SCAN+rVV10 single point with Bader charges (15 atoms, 108 k-points): 28 s on 4 vCPUs (Intel Xeon)."]}}